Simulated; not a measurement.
{"formula": "Sr2Zn2O2TeS", "space_group": "P3m1", "property": "large polarons", "method": {"name": "r²SCAN, by Fröhlich's model and Feynman's solution of it, from the band masses, the Born charges and the vibrations at Γ", "program": "dft", "known_error": "In our tests on six simple semiconductors and halides, the electrons' coupling lay within 20% of the value that follows from measurements in five (listed by Devreese, arXiv:cond-mat/0004497) and was half of it in CuCl (whose measured phonon we took from memory), and holes, edges of d or f bands and compounds of Pb, Bi or Po weren't tested."}, "notes": ["Spin–orbit coupling is left out. Where an edge is made of the levels of Te, other than s levels, it can change that carrier's mass severalfold, and the other values change with the mass.", "Masses are in electron masses, at the polar phonons' energy from each band edge, and α is the Fröhlich coupling. The model leaves out short-range forces, which can trap a carrier whatever its α.", "The remaining notes are on the crystal's structure and ground state.", "The gap of an oxide of Zn, Cd, In or tetravalent Sn in r²SCAN is often half the real one.", "With spin–orbit coupling a gap in r²SCAN is usually too narrow, so it needn't be nearer the real one than the gap without."], "caution": "Some of these results are doubtful; see the notes after them.", "structure": {"cell": {"a": 4.063, "c": 11.906}, "sites": [["Sr", "1a", 0, 0, 0], ["Sr", "1b", "1/3", "2/3", 0.4688], ["Zn", "1c", "2/3", "1/3", 0.2556], ["Zn", "1c", "2/3", "1/3", 0.7865], ["O", "1c", "2/3", "1/3", 0.4139], ["O", "1c", "2/3", "1/3", 0.9453], ["Te", "1a", 0, 0, 0.6895], ["S", "1b", "1/3", "2/3", 0.1912]], "relaxed_in": "r²SCAN", "starting_structure": "a calculated one from the Open Quantum Materials Database"}, "values": {"electron_frohlich_coupling": 1.19, "electron_polaron_binding_meV": 45, "electron_polaron_mass_m_e": 0.36, "hole_frohlich_coupling": 2.08, "hole_polaron_binding_meV": 79, "hole_polaron_mass_m_e": 1.2, "mean_longitudinal_polar_phonon_meV": 38}, "ground_state": {"method": "r²SCAN", "program": "dft", "energy_above_hull_meV_per_atom": 26, "magnetic_order": "none"}, "notes_on_the_results": {"notes": ["ε∞ is 4.99 and ε₀ is 11.0, and 1/ε∞ − 1/ε₀, as a mean over directions, is 0.110. The longitudinal polar modes that screen most lie between 24 and 70 meV.", "Electrons, at Γ: the conductivity mass is 0.29, and α uses ⟨√m⟩² = 0.30. Summed over the polar modes, α is 1.19, and with a mean phonon of 37 meV the length √(ħ/2mω) is 18.5 Å. The polaron is bound by 45.2 meV, and its mass is 0.36.", "Holes, at Γ: the conductivity mass is 0.63, and α uses ⟨√m⟩² = 0.84, over 2 bands. Summed over the polar modes, α is 2.08, and with a mean phonon of 37 meV the length √(ħ/2mω) is 11.0 Å. The polaron is bound by 79.5 meV, and its mass is 1.2. With the band's anisotropy, the coupling adds to the polaron's mass, to first order, as α = 3.02 would in a round band. The bands' mixing, which is left out, would make the polaron heavier. By direction and band, the masses run from about 0.14 to 210 or more, so one mass stands for them only roughly.", "Each band within 0.12 eV of an edge is calculated out to 0.4 Å⁻¹ from it, and interpolated smoothly between the calculated directions. The conductivity mass is from the carriers' mean squared speed in those bands, by Boltzmann's weights. Their kT is set to two fifths of the phonons' energy, so that a parabolic band's current would be carried at that energy.", "For the coupling and the range of masses, a band is taken as a parabola in each direction, which understates α and the polaron's mass where it flattens further out. Where it doesn't reach the phonons' energy, the parabola is fitted where it comes nearest to that, and is rough. In the coupling, a split-off band counts by its Boltzmann factor at 300 K, or is left out if it's over 0.04 eV away and flat in some direction. A polaron's mass is the conductivity mass times the factor that Feynman's whole solution gives for the ellipsoid that best fits its band.", "With so narrow a calculated gap, ε∞ and a light band's mass can be far off, and the polarons' values with them."]}, "run_times": {"this_property": ["r²SCAN DFPT Γ-point phonons, permittivity and Born charges with their ground state (8 atoms, 144 k-points, 576-point k-mesh for the density and further k-points of its own for the field's response): 48 s on 16 vCPUs (AMD EPYC).", "r²SCAN single point with band energies (8 atoms, 72 k-points, bands at 56 k-points): 14 s on 4 vCPUs (AMD EPYC).", "r²SCAN single point with band energies (8 atoms, 72 k-points, bands at 169 k-points): 12 s on 4 vCPUs (Intel Xeon).", "Together these used 15 vCPU-minutes."]}}